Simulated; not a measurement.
{"formula": "YPuI6", "space_group": "C2", "property": "band gap", "method": {"name": "HSE06, without phonons or spin–orbit coupling", "program": "dft", "known_error": "We have no test on such magnets, and in our tests on four magnetic dioxides of actinides HSE06 missed the measured gap by 0.3 eV on average."}, "notes": ["The least direct gap is taken within one spin.", "Spin–orbit coupling, which is left out, splits a partly filled f shell, and may change this gap markedly.", "Coordinates of k are in the reciprocal axes of the conventional cell.", "The remaining notes are on the crystal's structure and ground state.", "A partly filled 5f shell has several states in r²SCAN, and a calculation can end in one that is up to 0.1 eV per atom above the lowest, with another gap and another ranking of the magnetic orders.", "r²SCAN puts the filled 5f levels of plutonium too high and the empty ones too low, so the real gap may be much wider than r²SCAN's, as it was by 1.5 to 2 eV in our tests of three dioxides.", "r²SCAN+rVV10 can choose the wrong magnetic order, or give one to a crystal that really has none."], "caution": "The crystal's structure or ground state is in some doubt; see the notes after the results.", "values": {"band_gap_eV": 2.69, "gap_type": "indirect", "valence_top_at": "Γ", "conduction_bottom_at": "zone-boundary point k = (0, 1, 0)", "least_direct_gap_eV": 2.81, "least_direct_gap_at": "Γ", "band_gap_with_spin_orbit_eV": null}, "structure": {"cell": {"a": 7.626, "b": 13.133, "c": 7.428, "beta": 110.02}, "sites": [["Y", "2a", 0, 0, 0], ["Pu", "2a", 0, 0.3328, 0], ["I", "4c", 0.2428, 0.1635, 0.2543], ["I", "4c", 0.2418, 0.9986, 0.7508], ["I", "4c", 0.2479, 0.8388, 0.2516]], "relaxed_in": "r²SCAN+rVV10", "starting_structure": "a calculated one from the Open Quantum Materials Database"}, "ground_state": {"method": "r²SCAN+rVV10", "program": "dft", "energy_above_hull_meV_per_atom": 8, "band_gap_eV": 1.01, "band_gap_with_spin_orbit_eV": 0.84, "magnetic_order": "ferromagnetic", "kind_of_order_is_decided_in_this_method": false}, "notes_on_the_results": {"notes": ["Both edges belong to the majority spin.", "HSE06 with spin–orbit coupling isn't set up here for magnets. The change that the coupling makes in r²SCAN+rVV10 would leave a gap of 2.52 eV, but what it does to this partly filled shell there needn't hold in HSE06.", "The remaining notes are on the crystal's structure and ground state.", "The ground state's moments on plutonium are the spins alone, without the orbital moments that spin–orbit coupling brings. The real moments on plutonium, and their order, may be quite different, or they may vanish.", "The magnetic order is undecided, since the lowest states are too close to rank with confidence."]}, "run_times": {"this_property": ["HSE06 single point with band energies, 2 runs (8 atoms, 3×3×3 k-mesh, bands at 6 k-points, spin-polarised): 11 min each on 16 vCPUs (Intel Xeon).", "PBEsol+U single point, 2 runs (8 atoms, 8 k-points, spin-polarised): 25 to 40 s each on 4 vCPUs (Intel Xeon).", "PBEsol+U search for the lowest filling of the orbitals (8 atoms, 8 k-points, spin-polarised, light settings): 2.4 min on 4 vCPUs (Intel Xeon).", "Together these used 6.1 vCPU-hours."]}}